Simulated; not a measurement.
{"formula": "ScAlN2", "space_group": "Pmc2_1", "property": "barrier to an ion's migration", "of": {"ion": "Sc", "charge": 3, "mechanism": "interstitial", "path": "the easiest"}, "method": {"name": "a search for hops in the learned potential PET-MAD, which gave no path to be calculated in r²SCAN", "program": "UPET 0.3.1 and ASE 3.30", "known_error": "For insulators' own interstitials we have compared only four barriers with measurements, and plain r²SCAN was 0.2 to 0.4 eV too low for F in three fluorites, and 0.06 for Ag in AgBr."}, "notes": ["The search ran in the learned potential PET-MAD, in a supercell of 64 atoms that repeats every 9.9 Å, with the crystal's lattice held. The interstitial and its saddles were then relaxed again in a cell of 256 atoms (15.4 Å), whose energies are given. The potential has no notion of charge.", "Within one search, any second potential only recalculates the energies, with no atom moved, and its figures aren't given here.", "The remaining notes are on the crystal's structure and ground state.", "The gap in r²SCAN is typically 20 to 30% too narrow, by our tests."], "values": {"barrier_eV": null}, "structure": {"cell": {"a": 3.323, "b": 5.904, "c": 4.952}, "sites": [["Sc", "2a", 0, 0.1755, 0], ["Al", "2b", 0.5, 0.3403, 0.4814], ["N", "2a", 0, 0.1831, 0.5643], ["N", "2b", 0.5, 0.3594, 0.1015]], "relaxed_in": "r²SCAN", "starting_structure": "an ordered model of a disordered alloy, made by putting other elements into a structure from the Materials Project or the Crystallography Open Database and relaxing it with the learned potential PET-OMat"}, "ground_state": {"method": "r²SCAN", "program": "dft", "energy_above_hull_meV_per_atom": 197, "magnetic_order": "none"}, "notes_on_the_results": {"notes": ["No barrier is given, since in the learned potential PET-MAD the extra Sc takes a site of Al and pushes that atom out, which would then move on in its place.", "The interstitial can rest in several forms. The lowest turned up only along one of the paths, and is at (0.44, 0.69, 0.06), with 4 N at 2.00 to 2.23 Å, 1 more N at 2.51 Å and 2 Al at 2.51 to 2.93 Å (1 atom of Al has moved 2.1 Å). Form A, which is 0.82 eV higher, is at (0.00, 0.54, 0.31), with 5 N at 2.04 to 2.21 Å, 1 more N at 2.39 Å and 4 Al at 2.47 to 2.62 Å.", "Energies are counted from the interstitial's lowest form. The lowest hops are one of 2.52 Å in the bc plane, with its saddle at 2.06 eV; one in which 2 atoms move together, by 4.05 and 1.92 Å, at 3.37 eV; one in which 2 atoms move together, by 4.33 and 1.92 Å, at 3.38 eV; one in which 2 atoms move together, by 5.24 and 1.92 Å, at 3.38 eV; one of 3.32 Å along a, at 3.39 eV. Of 27 candidate hops, 14 were followed to a saddle, and 6 of those proved to be several hops in a row.", "As the potential relaxes them, without DFT, the hops that it followed to a saddle cross the crystal along c at 2.06 eV, which fails a check and may be far off. That figure doesn't count as a value. Halfway along, and roughly relaxed by the potential in the smaller cell, one hop whose saddle wasn't reached lies at 1.13 eV. The search broke down there, so that is no result. Its band had its highest image at 50.33 eV when given up, which is no result either. Every barrier, place, length and energy here, but the perfect crystal's, comes from structures that the learned potential relaxed and DFT didn't.", "In hindsight, the atoms don't move in step in the hops whose moves are 4.05 and 1.92 Å; and 4.33 and 1.92 Å; and 5.24 and 1.92 Å, though they're said to move together. At the top of each path, at least one of them has under a third of the fastest one's pace, for the length of its move.", "The remaining notes are on the crystal's structure and ground state.", "Another structure of this formula, one from the Materials Project in space group Pna2_1, lies 20 meV per atom below the crystal."]}, "run_times": {"this_property": ["The learned potential PET-MAD, relaxations and nudged elastic bands for an interstitial's hops (65 atoms, at least 14 paths, minima and saddles relaxed again with 257 atoms): 98 min on 16 vCPUs (Intel Xeon)."]}}